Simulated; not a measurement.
{"formula": "BiVO4", "space_group": "I4_1/a", "property": "the electronic and static permittivities, Born charges and optical vibrations at Γ", "method": {"name": "a repeat of the dielectric response, starting from the crystal as relaxed in r²SCAN", "program": "VASP 6.6.1", "the_first_calculation_was_run_in": "r²SCAN", "as_run": ["The repeat took the electronic permittivity from our DFT code, so it doesn't test that."], "by_quantity": ["static permittivity: r²SCAN; with our DFT code's ε∞"], "the_first_calculation_in_general": "Perturbation theory gives the electronic permittivity and, except in most magnets, the Born charges. Where it can't take the ground state's functional, another stands in. Harmonic vibrations give the ions' part. Against measurements, r²SCAN's electronic permittivity was typically 5% off (HSE06's 2%), at worst 31% high or 66% low, and the top frequency 3%. Across 120 crystals, r²SCAN's static permittivity was typically 4% off below 20, and 21% above. Our DFT code gives the electrons' response and force constants. A repeat uses VASP. Our own scripts take slopes where runs give only forces or Berry phases, impose symmetry and sum rules, find the modes, and apply Gonze and Lee's formulas."}, "notes": ["The repeat took the electronic permittivity from our DFT code, so it doesn't test that."], "values": {"static_permittivity": "68.0 (with our DFT code's ε∞)", "lowest_optical_vibration_at_Γ_in_cm⁻¹": 59, "highest_vibration_at_Γ_without_the_longitudinal_shift_in_cm⁻¹": 827, "highest_vibration_at_Γ_with_the_longitudinal_shift_in_cm⁻¹": 889}, "structure": {"origin_choice": 2, "cell": {"a": 5.121, "c": 11.624}, "sites": [["Bi", "4a", 0, 0.25, 0.125], ["V", "4b", 0, 0.25, 0.625], ["O", "16f", 0.1391, -0.001, 0.2963]], "relaxed_in": "r²SCAN", "starting_structure": "a calculated one from the Materials Project"}, "notes_on_the_results": {"notes": ["The electronic permittivity wasn't repeated. The second code's run in finite fields stopped before its end.", "VASP calculated the Born charges from Berry phases, and the vibrations at Γ from displacements, in r²SCAN, for the crystal as our DFT code relaxed it.", "Born charges in e, as means over directions: Bi +5.81, V +5.05 (principal values +3.98, +5.59 and +5.59), O −2.72 (principal values −4.99, −2.21 and −0.94).", "Optical vibrations at Γ, without the longitudinal shift, run from 59 to 827 cm⁻¹, and number 33. The lowest one's kinetic energy is 90% Bi, and the highest one's 100% O. With our DFT code's electronic permittivity, the highest frequency with the field of a long polar wave is 889 cm⁻¹.", "With our DFT code's electronic part, whose mean is 6.46, VASP's charges and vibrations give a static permittivity of 61.6 in the plane of a and b and 80.6 along c, with a mean of 68.0. The polar vibrations' mean frequency, weighted by what each adds and taken over inverse squares, is 86 cm⁻¹."]}, "run_times": {"this_calculation": ["VASP, r²SCAN finite-field permittivity and Born charges with their ground state, unfinished (12 atoms, 6×6×6 k-mesh): 6.3 min on 32 vCPUs (AMD EPYC).", "VASP, r²SCAN single point with Berry-phase polarisation, 11 runs (12 atoms, 6×6×6 k-mesh): 2.4 to 8.2 min each on 16 vCPUs, summing to 65 min.", "VASP, r²SCAN forces in one displaced cell for Γ phonons, 10 runs (12 atoms, 432 k-points): 6.5 to 13 min each on 16 vCPUs, summing to 93 min.", "Together these used 45 vCPU-hours."]}}